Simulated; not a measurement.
{"formula": "Nb2O3F3", "space_group": "R-3m", "property": "surface energy and work function", "of": {"face": "(1 0 -1 1)", "termination": "half a plane of OF2, with Nb at 1.21 Å beneath it as cut"}, "method": {"name": "r²SCAN on a slab", "program": "dft", "known_error": "In our r²SCAN tests, work functions were 0.2 eV too low on average and up to 0.7 (37 faces of 16 crystals), and five elements' mean surface energies within 21% of measurement; compounds' are untested."}, "notes": ["The slab was started in the crystal's magnetic order, and no other was tried at the face.", "The surface stress is rough: in our test on one face of a metal, it went from 0.8 to 1.9 N/m with the mesh and the thickness.", "The cut leaves half of one plane on each side, and a face that ends in a whole plane can have very different values.", "The cut breaks 7.3 Nb–F (2.10 Å) and 3.7 Nb–O (1.88 Å) bonds per nm², for the two new faces together.", "The slab is bare and stoichiometric. A learned potential (PET-OMat) chose its cut and starting positions, from which r²SCAN relaxed it. A reconstruction may have been missed, and no other thickness was tried."], "caution": "Some of these results are doubtful; see the notes after them.", "values": {"surface_energy_J_per_m2": 1.02, "work_function_eV": 5.05, "tensile_surface_stress_averaged_over_directions_N_per_m": -0.5, "outer_atoms_move_out_from_slab_middle_A": {"F": {"least": 0.14, "greatest": 0.42}, "O": -0.18}}, "structure": {"cell": {"a": 5.608, "c": 13.742}, "sites": [["Nb", "6c", 0, 0, 0.2363], ["O", "9d", 0.5, 0, 0.5], ["F", "9e", 0.5, 0, 0]], "relaxed_in": "r²SCAN", "starting_structure": "a guess, made by putting other elements into another crystal's structure, and relaxing or resizing it with learned potentials", "slab": {"atoms": 48, "thickness_A": 13.7, "surface_cell": {"a": 5.61, "b": 9.72, "gamma": 90.0}}}, "ground_state": {"method": "r²SCAN", "program": "dft", "energy_above_hull_meV_per_atom": 0, "magnetic_order": "none"}, "notes_on_the_results": {"notes": ["Relaxing moves F atoms by up to 1.8 Å, so the values are of a face that has rearranged, and may no longer end as it was cut."]}, "run_times": {"this_property": ["The learned potential PET-OMat, first guess at the structure, which DFT may not use (8 atoms): 10 s on 4 vCPUs (Intel Xeon).", "The learned potential PET-OMat, screening and relaxations of candidate slabs, 3 runs (at most 96 atoms): from 65 s (1 face) to 15 min (13 faces) on 16 vCPUs (AMD EPYC), summing to 18 min.", "r²SCAN relaxation in a fixed cell, 3 runs (48 atoms, spin-polarised, cell with vacuum): from 4.0 min (28 k-points, 11 steps) to 4.8 min (28 k-points, 9 steps) on 16 vCPUs (AMD EPYC), summing to 13 min.", "r²SCAN single point, 6 runs (spin-polarised): from 46 s (16 atoms, 833 k-points) to 3.6 min (48 atoms, 60 k-points, cell with vacuum) on 16 vCPUs (AMD EPYC), summing to 13 min.", "Together these used 12 vCPU-hours.", "These runs were for 3 cuts of its faces together."]}}